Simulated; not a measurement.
{"formula": "Ba3SrIr2O9", "space_group": "C2/c", "property": "surface energy and work function", "of": {"face": "(0 0 1)", "terminations": ["O, with BaO at 0.24 Å, O at 0.45 Å and Ir at 1.34 Å beneath it as cut", "Sr, with O at 1.13 Å beneath it as cut"]}, "method": {"name": "r²SCAN on a slab", "program": "dft"}, "notes": ["The slab's two sides differ, so its energy and stress are their means, and any pair of numbers is in the order of the terminations.", "The slab is bare and stoichiometric. A learned potential (PET-OMat) chose its cut and starting positions, from which r²SCAN relaxed it, with its middle held.", "The values leave out spin–orbit coupling.", "The remaining notes are on the crystal's structure and ground state.", "The magnetic orders were compared without spin–orbit coupling, which is strong on Ir, and can change which is lowest.", "r²SCAN can choose the wrong magnetic order, or give one to a crystal that really has none."], "caution": "Some of these results are doubtful; see the notes after them.", "values": {"mean_surface_energy_J_per_m2": null, "work_function_eV": null}, "structure": {"cell": {"a": 6.029, "b": 10.322, "c": 14.891, "beta": 92.95}, "sites": [["Ba", "4e", 0, 0.0098, 0.25], ["Ba", "8f", 0.0076, 0.3331, 0.5899], ["Sr", "4a", 0, 0, 0], ["Ir", "8f", 0.0229, 0.336, 0.1663], ["O", "4e", 0, 0.4912, 0.25], ["O", "8f", 0.0444, 0.1817, 0.095], ["O", "8f", 0.1784, 0.4083, 0.4239], ["O", "8f", 0.2311, 0.0904, 0.8933], ["O", "8f", 0.2287, 0.2613, 0.2649]], "relaxed_in": "r²SCAN", "starting_structure": "a calculated one from the Materials Project", "slab": {"atoms": 60, "thickness_A": 14.9, "surface_cell": {"a": 6.03, "b": 10.32, "gamma": 90.0}}}, "ground_state": {"method": "r²SCAN", "program": "dft", "energy_above_hull_meV_per_atom": 13, "magnetic_order": "antiferromagnetic"}, "notes_on_the_results": {"notes": ["Those differ slightly, which adds to the error of any difference between the runs, and can by itself fail a check.", "The slab, or the cell that it's set against, may not have kept the crystal's state of spins and orbitals. So its figures are unreliable, and none is given as a value.", "The cut breaks 12.9 Ba–O (2.83 to 3.17 Å) and 9.6 Sr–O (2.36 to 2.39 Å) bonds per nm², besides 6.4 Ba–O (3.39 Å) contacts, for the two new faces together.", "The remaining notes are on the crystal's structure and ground state.", "Without a U, the gap in r²SCAN of a compound with moments on an open d shell can be several times too narrow.", "By the formula's charges, its Ir has four 5d electrons, and in an octahedron spin–orbit coupling usually leaves such an ion with no moment (J = 0). So the real crystal may well have no moments on Ir, and no order of them. In our tests K₂OsBr₆ and Ba₂YIrO₆ kept their moments even with the coupling, though both are really non-magnetic (Warzanowski et al., doi:10.1103/PhysRevB.108.125120, 2023; and Hammerath et al., arXiv:1707.06027, 2017)."], "on_the_method": {"known_error": "None applies, since it gives no value."}}, "run_times": {"this_property": ["The learned potential PET-OMat, first guess at the structure, which DFT may not use (60 atoms): 13 s on 4 vCPUs (AMD EPYC).", "The learned potential PET-OMat, screening and relaxations of candidate slabs, 4 runs: from 2.1 min (at most 96 atoms, 1 face) to 10 min (at most 164 atoms, 3 faces) on 16 vCPUs (AMD EPYC), summing to 19 min.", "r²SCAN relaxation in a fixed cell, 2 runs (60 atoms, spin-polarised, cell with vacuum): 6.1 min (18 k-points, 9 steps) and 6.8 min (24 k-points, 8 steps) on 16 vCPUs (AMD EPYC).", "r²SCAN relaxation in a fixed cell (120 atoms, 12 k-points, spin-polarised, cell with vacuum, 7 steps): 11 min on 32 vCPUs (AMD EPYC).", "r²SCAN single point, 7 runs (spin-polarised): from 3.1 min (60 atoms, 252 k-points) to 16 min (120 atoms, 20 k-points, cell with vacuum) on 16 vCPUs (AMD EPYC), summing to 46 min.", "r²SCAN relaxation in a fixed cell (60 atoms, 24 k-points, spin-polarised, cell with vacuum, 7 steps): 59 min on 16 vCPUs (AMD EPYC).", "r²SCAN relaxation in a fixed cell (60 atoms, 24 k-points, spin-polarised, cell with vacuum, 11 steps): 5.2 h on 32 vCPUs (Intel Xeon).", "r²SCAN single point, with its SCF unconverged (60 atoms, 54 k-points, spin-polarised, cell with vacuum): 1.7 h on 16 vCPUs (AMD EPYC).", "r²SCAN single point (60 atoms, 54 k-points, spin-polarised, cell with vacuum): 82 min on 32 vCPUs (Intel Xeon).", "r²SCAN single point with band energies, 2 runs (spin-polarised, cell with vacuum): 8.0 min (60 atoms, 54 k-points, bands at 17 k-points) and 20 min (120 atoms, 20 k-points, bands at 14 k-points) on 16 vCPUs (AMD EPYC).", "r²SCAN relaxation in a fixed cell, with its SCF unconverged (60 atoms, 24 k-points, spin-polarised, cell with vacuum): 32 min on 16 vCPUs (AMD EPYC).", "Together these used 296 vCPU-hours.", "These runs were for 5 cuts of its faces together."]}}